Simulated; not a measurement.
{"formula": "Bi3AsTe6", "space_group": "R3m", "property": "vacancy", "of": {"defect": "As vacancy", "charge": 0}, "method": {"name": "r²SCAN+rVV10 supercell, relaxed in a fixed cell", "program": "dft", "known_error": "In 25 pure metals the vacancy's energy was 0.3 eV from the measured one on average and up to 1.1 eV off, and five vacancies other than O's in compounds with a gap were 0.2 to 1.1 eV too low; no alloy or metallic compound was checked, and of magnetic compounds only two oxides, whose O vacancies were 0.3 and 0.9 eV too high."}, "notes": ["It is in a supercell of 70 atoms that repeats every 11.4 Å.", "In the compound the chemical potential of As is at most its element's, and wherever it is lower, the vacancy costs less by as much.", "This functional tends to spread holes that may really be localised, with a distortion and a deep level, and no starting structure was made to localise a single one.", "Only the neutral defect was calculated, though in a crystal with a gap a charged one may cost less.", "The values leave out spin–orbit coupling.", "The remaining notes are on the crystal's structure and ground state.", "Without spin–orbit coupling, the gap in r²SCAN+rVV10 of a compound of Pb, Bi or Po can be far wider than the real one, as it is in PbTe and Bi₂Te₃.", "With spin–orbit coupling a gap in r²SCAN+rVV10 is usually too narrow, so it needn't be nearer the real one than the gap without."], "structure": {"cell": {"a": 4.304, "c": 62.139}, "sites": [["Bi", "3a", 0, 0, 0], ["Bi", "3a", 0, 0, 0.1056], ["Bi", "3a", 0, 0, 0.506], ["As", "3a", 0, 0, 0.6049], ["Te", "3a", 0, 0, 0.2009], ["Te", "3a", 0, 0, 0.2998], ["Te", "3a", 0, 0, 0.4107], ["Te", "3a", 0, 0, 0.6952], ["Te", "3a", 0, 0, 0.8058], ["Te", "3a", 0, 0, 0.9148]], "relaxed_in": "r²SCAN+rVV10", "starting_structure": "a calculated one, made by putting other elements into a structure from the Materials Project or the Crystallography Open Database and relaxing it with the learned potential PET-OMat"}, "values": {"formation_energy_with_its_atom_put_in_its_element_eV": 1.12, "the_same_with_no_atom_moved_eV": 1.7, "element_as": "grey As (space group R-3m)", "change_of_net_moment_muB": null}, "ground_state": {"method": "r²SCAN+rVV10", "program": "dft", "energy_above_hull_meV_per_atom": 21, "magnetic_order": "none"}, "notes_on_the_results": {"notes": ["Relaxing moves the nearest atoms: 6 Te by 0.05 to 0.16 Å outwards.", "It has no moment in this cell, where both spins share an odd number of electrons equally, though a lone vacancy would have at least one unpaired. The crystal's gap in r²SCAN+rVV10 is 0.47 eV, and the vacancy leaves 3.0 holes in the valence band or near it. Its filled levels lie in the valence band or near it, so any electrons that it frees lie that low, which doesn't rule out a deep donor. Electrons or holes crowd the band of so small a cell, and an estimate of that, 0.23 eV, has been taken off the energy. Even so, the vacancy's energy can lie 0.5 eV from a lone one's.", "A learned potential (PET-OMat) gave DFT its first guess. It also pushed the atoms around this vacancy to look for other minima, and the lowest that it reached in that way led DFT to a higher form. From the undistorted crystal, DFT reached the same energy. Also relaxed: the same site from a pushed guess, 0.09 eV higher (its largest move is As's 0.61 Å)."]}, "run_times": {"this_property": ["The learned potential PET-OMat, relaxations of a supercell with a vacancy (69 atoms, 1 defect position): 1.7 min on 16 vCPUs (AMD EPYC).", "r²SCAN+rVV10 relaxation in a fixed cell, 4 runs (4 k-points): from 80 s (69 atoms, 10 steps) to 1.9 min (69 atoms, 9 steps) on 16 vCPUs, summing to 6.6 min.", "r²SCAN+rVV10 single point, 10 runs: from 55 s (69 atoms, 4 k-points, spin-polarised) to 4.7 min (69 atoms, 24 k-points) on 16 vCPUs, summing to 23 min.", "r²SCAN+rVV10 single point, 2 runs (10 atoms): 21 s (28 k-points) and 46 s (168 k-points) on 4 vCPUs.", "Together these used 8.4 vCPU-hours.", "Its runs, timed or not, include those on the perfect crystal, but not any shared ones behind its element's energy."]}}